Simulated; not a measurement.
{"formula": "Cs2NaFe(CN)6", "space_group": "P2_1/c", "property": "band gap and magnetic moments under pressure", "method": {"name": "r²SCAN, from cells of slightly less and more volume with the shape and atoms relaxed, at 0 K", "program": "dft", "known_error": "In our tests of r²SCAN on nine mostly stiff crystals without moments, the gap's dE/d ln V was on average 1.0 eV from the measured one and its dE/dP 7 meV per GPa, though a soft crystal's error per GPa can be many times that, and those tests say nothing of a magnet's slopes."}, "notes": ["The remaining notes are on the crystal's structure and ground state.", "r²SCAN can choose the wrong magnetic order, or give one to a crystal that really has none."], "caution": "Some of these results are doubtful; see the notes after them.", "values": {"gap_slope_with_pressure_meV_per_GPa": -20.1, "gap_slope_with_log_volume_eV": 0.42, "least_direct_gap_slope_with_log_volume_eV": 0.42, "log_moment_slope_with_log_volume": 0.01, "hydrostatic_bulk_modulus_GPa": 20.6}, "structure": {"cell": {"a": 7.385, "b": 7.834, "c": 13.051, "beta": 123.8}, "sites": [["Cs", "4e", 0.2318, 0.0577, 0.7497], ["Na", "2a", 0, 0, 0], ["Fe", "2d", 0.5, 0, 0.5], ["C", "4e", 0.2699, 0.1429, 0.4767], ["C", "4e", 0.3349, 0.703, 0.9736], ["C", "4e", 0.369, 0.0083, 0.326], ["N", "4e", 0.1293, 0.2296, 0.4621], ["N", "4e", 0.2339, 0.6739, 0.4574], ["N", "4e", 0.2914, 0.0164, 0.2204]], "relaxed_in": "r²SCAN", "starting_structure": "a calculated one from the Materials Cloud three-dimensional crystals database, as copied in the data set Massive Atomic Diversity"}, "ground_state": {"method": "r²SCAN", "program": "dft", "energy_above_hull_meV_per_atom": 95, "band_gap_eV": 0.91, "magnetic_order": "ferromagnetic", "kind_of_order_is_decided_in_this_method": false}, "notes_on_the_results": {"notes": ["With 2% less and more volume (steps of 0.02 in ln V), and the shape and atoms relaxed, in the same magnetic order, the pressure changes by +0.43 and −0.39 GPa, which is a bulk modulus of 20.6 GPa. Each 1% of volume changes a by 0.47%, b by 0.28% and c by 0.29%, and the angles too.", "The r²SCAN gap changes by −8 meV when squeezed and by +8 meV when stretched, so dE/d ln V is 0.42 eV and dE/dP is −20.1 meV per GPa.", "The gap stays direct, so the least direct gap has nearly the same slope.", "The integral of the spin density's size, which is 0.09 μB per atom, changes by −0.02% when squeezed and by +0.02% when stretched, so d ln m/d ln V is 0.01. The net moment doesn't change.", "A slope of under 1 eV in the volume is within the method's error, so even its sign is unsure.", "The remaining notes are on the crystal's structure and ground state.", "The crystal's relaxation began in space group P4/mnc with 32 atoms in the primitive cell, and didn't keep that symmetry.", "The magnetic order is undecided, since the lowest states are too close to rank with confidence. The spins lie 7.6 Å or more apart and hardly couple, so they would be paramagnetic at all but the lowest temperatures.", "Without a U, the gap in r²SCAN of a compound with moments on an open d shell can be several times too narrow."]}, "run_times": {"this_property": ["r²SCAN relaxation in a fixed cell, 9 runs (128 atoms, 18 k-points, spin-polarised): from 3.2 min (3 steps) to 7.6 min (6 steps) on 16 vCPUs (AMD EPYC), summing to 48 min.", "r²SCAN single point, 3 runs (32 atoms, spin-polarised): from 28 s (72 k-points) to 31 s (75 k-points) on 16 vCPUs (AMD EPYC), summing to 89 s.", "r²SCAN single point with band energies, 3 runs (32 atoms, bands at 39 k-points, spin-polarised): from 37 s (72 k-points) to 42 s (75 k-points) on 16 vCPUs (AMD EPYC), summing to 2.0 min.", "Together these used 14 vCPU-hours."]}}